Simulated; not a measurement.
{"formula": "K2Sn(NH2)6", "space_group": "R-3", "property": "point defect", "of": {"defect": "O on N's site"}, "method": {"name": "r²SCAN supercell at one k-point, searched from several starting structures in PBEsol, corrected for its size, and set against HSE06's band edges", "program": "VASP 6.6.1, with our DFT code for the band edges and the permittivity, and pydefect 0.10.1 for the correction"}, "notes": ["Charges from +1 to −1 were calculated, in a supercell of 84 atoms whose images lie 9.9 Å apart. There, at one mean-value k-point, away from Γ, VASP relaxed twelve defect structures with PBEsol, and then, with r²SCAN, the best at each charge that the defect held. A relaxation stops, often at its first step in the second functional, once it is predicted to gain under 4 meV more in the first or 8 meV in the second, and that gain is counted. One that runs out of steps may have up to 50 meV left. The size correction (after Kumagai and Oba) uses a static permittivity of 4.7 to 5.3 by axis.", "The remaining notes are on the crystal's structure and ground state.", "The gap in r²SCAN is typically 20 to 30% too narrow, by our tests."], "caution": "Some of these results are doubtful; see the notes after them.", "values": {"host_band_gap_eV": 3.84, "stable_charges": [1, 0], "further_charges_may_be_stable": true, "transition_levels": [{"charges": "+1/0", "above_valence_band_eV": null, "below_conduction_band_eV": null}], "formation_energy_with_fermi_level_at_valence_band_top_eV": {"+1": -1.65, "0": null, "-1": 4.79}, "formation_energy_with_fermi_level_in_mid_gap_eV": 0.27, "growth_for_these_energies": {"chemical_potentials_from_elements_at_0_K_eV": {"O": -3.27, "N": -0.33}, "in_equilibrium_with": ["solid K₆Sn₂₅ from the Materials Project", "solid K(NH₃)₂NH₂ from the Materials Project", "solid KSn from the Materials Project", "solid KOH from the Materials Project"]}, "unpaired_electrons": {"+1": 0, "0": 1}}, "structure": {"cell": {"a": 6.317, "c": 20.026}, "sites": [["K", "6c", 0, 0, 0.178], ["Sn", "3a", 0, 0, 0], ["N", "18f", 0.003, 0.2795, 0.0657], ["H", "18f", 0.0421, 0.7636, 0.2957], ["H", "18f", 0.0692, 0.5534, 0.2584]], "relaxed_in": "r²SCAN", "starting_structure": "a calculated one from the Materials Project"}, "ground_state": {"method": "r²SCAN", "program": "our DFT code", "energy_above_hull_meV_per_atom": 0, "magnetic_order": "none"}, "notes_on_the_results": {"notes": ["Aligned by the mean electrostatic potential, HSE06's valence-band top lies 0.60 eV below r²SCAN's, and its conduction-band bottom 0.27 eV above r²SCAN's, whose gap is 2.96 eV with the supercell's settings. These values leave out spin–orbit coupling, which hardly changes the ground state's gap. Unless it is said below, a deep level stays put while those edges move, so its depth changes by that edge's shift.", "It isn't known whether the defect can turn negative.", "At a charge of +1, it has 1 H at 0.97 Å, where N had 2 H at 1.02 Å (of which 1 H is now 3.04 Å away), and one H atom has moved 2.0 Å away from the defect's site. At a charge of 0 the defect has the localised electron. 40% of its orbital is on one Sn, with 49% in all on four N nearby. The Sn's 5 bonds to N, of 2.09 to 2.17 Å, lengthen by between 0.07 and 0.16 Å. The Sn moves 0.35 Å relative to those neighbours.", "At a charge of −1 it or the atoms near it can rearrange, but the best such structure that was found misses being stable by 0.02 eV where it comes nearest: it has 1 H at 1.00 Å, where N had 2 H at 1.02 Å (of which 1 H is now 2.60 Å away), and lies 0.3 Å off the site, and 2 H atoms have moved 1.4 to 1.6 Å off their sites.", "By these energies the crystal can't form from H₂ and N₂ at 1000 K and 1 bar (−0.71 eV for H and −1.03 eV for N), so the growth that needs the least of those gases is taken, whether or not it is the best.", "The following capture's numbers are only for information, and aren't settled, since the energy of one of its two charges isn't. At a charge of 0 the defect can capture a hole from the valence-band top, which frees 2.59 eV. The atoms then move, by 5.1 amu^½ Å in mass-weighted distance, and give 1.59 eV to phonons, so the emission peaks at 0.99 eV. Of that relaxation, 0.47 eV is the correction for the cell's size, mostly for the ions' polarisation beyond it. The motion and its forces are only those within the cell. By the forces that set off that motion, the phonons' mean energy is 51 meV, and so the Huang–Rhys factor is 32. That makes the band 0.67 eV wide at half its height in the cold, and 0.77 eV at 300 K. The two states' parabolas cross 0.16 eV up, which is the classical barrier to capture without light. Any error in HSE06's gap passes into these energies.", "At a charge of 0 the electron is loosely trapped. In our tests such ones came out up to 1.1 eV deeper than in HSE06, so that charge's energy and levels aren't settled.", "These numbers aren't settled, and are only for information. With the Fermi level at the valence-band top, the formation energy came out at 0.94 eV at a charge of 0. A localised carrier's energy is from an orbital of the distorted cell without it, and moves with its band edge from r²SCAN to HSE06. Counted from the valence-band top, the runs put the level (+1/0) at 2.59 eV.", "With the Fermi level less than 1.65 eV above the valence-band top its energy is below zero, so it would form until it had pushed the Fermi level back.", "Only the nearest neighbours are listed, so longer bonds may be left out. HSE06 often makes so wide a gap too narrow, by a few tenths of an eV or, in the widest, by over 2 eV, so levels may lie further from one edge or both than is given, and one just inside the true gap may be missed. The edges' error also passes into the formation energies of charged states, and of those with a shallow or localised carrier."], "on_the_method": {"known_error": "Twenty donors' levels were 0.15 eV from measured ones on average, but the seven deeper than 0.1 eV were 0.4 off and the worst 1.4; formation energies were 0.5 eV off for Schottky and Frenkel pairs, nearly all in halides, and a like calculation of neutral oxygen vacancies was 0.8 eV off."}}, "run_times": {"this_property": ["Our DFT code, r²SCAN single point (21 atoms, 50 k-points): 6 s on 4 vCPUs (AMD EPYC).", "Our DFT code, HSE06 single point (21 atoms, 50 k-points): 31 s on 16 vCPUs (AMD EPYC).", "Our DFT code, r²SCAN single point with band energies (21 atoms, 98 k-points, bands at 4 k-points): 9 s on 4 vCPUs (AMD EPYC).", "Our DFT code, r²SCAN DFPT Γ-point phonons, permittivity and Born charges with their ground state (21 atoms, 81 k-points, further k-points of its own for the field's response): 32 s on 16 vCPUs (AMD EPYC).", "pydefect, finite-size charge corrections, 17 runs: 2 to 4 s each on 4 vCPUs (AMD EPYC), summing to 45 s.", "Its runs, timed or not, include those on the perfect crystal, and any on an element, but not those behind its hull of competing phases."]}}